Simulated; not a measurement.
{"formula": "TlScI4", "space_group": "C2/m", "property": "orbital make-up of the electronic states", "method": {"name": "r²SCAN+rVV10, with Löwdin's projections of the states", "program": "our DFT code", "known_error": "In our tests on 61 crystals, our DFT code and VASP agreed within 0.05 eV on a centre and 1 point on a share nine times in ten, but another choice of orbitals often changes a share by 10 to 60% of itself, and typically moves a centre by 0.1 eV, or by 0.3 for an early metal's d and 0.7 for a metal's p."}, "notes": ["Our DFT code projects the states on free atoms' orbitals, made orthogonal by Löwdin's method, and our own script averages over energy, so counts and shares are approximate.", "A shell's centre is the mean energy of the middle 80% of its filled states, over all its element's atoms, and its marks are the means around their 10% and 90% points. Its count includes its share of the bonds, so a formally empty shell has one too.", "Energies are from the valence-band top, and states are counted down to −17 eV. A shell may have gaps between its marks, so its centre is a mean and needn't be a level. Weight in a distant band can pull a mark far out, and the centre too.", "The shares of the highest filled and the lowest empty state are means over any states that are degenerate with them. Those within 0.3 eV can differ, since a flatter band nearby can outweigh that state.", "The rest of the states lies in shells that aren't named, such as most elements' outer s, or in no orbital, as between the atoms. Most metals' empty p shells aren't projected on, so their neighbours' counts and shares take in part of that weight.", "The d shell of Sc is wide enough to take in part of the neighbours' states, so its weight in the filled states can be too high.", "These states are calculated without spin–orbit coupling, which would split I 5p and Tl 6p.", "The remaining notes are on the crystal's structure and ground state.", "The gap of a halide in r²SCAN+rVV10 is typically 25 to 35% too narrow, by our tests.", "With spin–orbit coupling a gap in r²SCAN+rVV10 is usually too narrow, so it needn't be nearer the real one than the gap without."], "structure": {"cell": {"a": 13.691, "b": 4.237, "c": 8.515, "beta": 104.94}, "sites": [["Tl", "2a", 0, 0, 0], ["Sc", "2d", 0, 0.5, 0.5], ["I", "4i", 0.1219, 0, 0.4065], ["I", "4i", 0.3644, 0, 0.1844]], "relaxed_in": "r²SCAN+rVV10", "starting_structure": "a calculated one from the Alexandria database"}, "values": {"filled_shells": {"Tl 6s": {"electrons_per_atom": 2.0, "centre_eV": -4.33, "lower_mark_eV": -5.4, "upper_mark_eV": -0.7}, "Tl 6p": {"electrons_per_atom": 1.0, "centre_eV": null, "lower_mark_eV": null, "upper_mark_eV": -1.3}, "Sc 3d": {"electrons_per_atom": 1.6, "centre_eV": null, "lower_mark_eV": null, "upper_mark_eV": -1.2}, "I 5p": {"electrons_per_atom": 5.3, "centre_eV": -2.15, "lower_mark_eV": -3.7, "upper_mark_eV": -0.8}}, "shares_within_0.3_eV_of_the_valence_band_top_percent": {"I 5p": 78, "Tl 6s": 19, "Sc 3d": 2, "Tl 6p": 1, "the rest": 1}, "shares_within_0.3_eV_of_the_conduction_band_bottom_percent": {"Sc 3d": 89, "I 5p": 5, "the rest": 5}, "shares_of_the_highest_filled_state_percent": {"I 5p": 80, "Tl 6s": 19, "the rest": 1}, "shares_of_the_lowest_empty_state_percent": {"Sc 3d": 90, "I 5p": 3, "the rest": 7}}, "ground_state": {"method": "r²SCAN+rVV10", "program": "our DFT code", "energy_above_hull_meV_per_atom": 46, "magnetic_order": "none"}, "notes_on_the_results": {"notes": ["Part of Tl 6p lies far down, among the s bands, which pull its lower mark down to −12.3 eV, and can pull its centre too, which comes out at −4.06 eV, so neither is given as a value.", "Part of Sc 3d lies far down, among the s bands, which pull its lower mark down to −7.4 eV, and can pull its centre too, which comes out at −2.50 eV, so neither is given as a value."]}, "run_times": {"this_property": ["Our DFT code, r²SCAN+rVV10 single point with density of states (6 atoms, 108 k-points, 1,372-point k-mesh for the density of states): 41 s on 16 vCPUs (Intel Xeon)."]}}